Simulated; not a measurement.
{"formula": "Y12Ni5In", "space_group": "Immm", "property": "relaxed structure and formation energy", "method": {"name": "r²SCAN", "program": "dft", "known_error": "On alloys and other crystals with few anions or none in our tests, it missed measured formation enthalpies by 0.05 eV per atom and volumes by 1.5% on average. Its competing phases and elements may have used any of our builds. Put on one zero, their energies agreed within 0.13 meV per atom in nine of ten, but about one magnetic run in fifty ended in another state."}, "notes": ["A learned potential took the relaxation's first steps, and DFT finished it. No distortion of lower symmetry was looked for, except any that an order of spins or orbitals brings, so the crystal may be unstable against one.", "The hull is built from a list of measured and predicted phases of these elements, in the same method. Most of those were relaxed by a learned potential and then loosely by DFT, which in a few left the potential's cell as it was.", "In our tests the cohesive energies of 22 transition metals missed by 0.4 eV per atom on average, and a compound carries its elements' errors in proportion.", "The states at the Fermi level are averaged over about 0.1 eV.", "A label such as Y1 counts that element's sites, in the structure's order.", "The formation energy is relative to hcp Y (ferromagnetic in r²SCAN, unlike the real metal; the moments lower that metal by about 40 meV per Y atom), ferromagnetic fcc Ni and tetragonal In.", "Our list of phases has no other structure of this formula, so none was compared."], "values": {"formation_energy_eV_per_atom": -0.321, "energy_above_hull_meV_per_atom": 0, "cohesive_energy_eV_per_atom": 4.49, "band_gap_eV": 0.0, "states_at_fermi_level_per_eV_per_atom": 0.95, "unenhanced_sommerfeld_coefficient_mJ_per_K2_per_mol_of_atoms": 2.23, "density_g_per_cm3": 5.47, "volume_Å3_per_atom": 24.89, "magnetic_order": "none", "dimensions_of_bonding": 3, "is_polar": false, "nearest_neighbours_Å": {"Ni–Ni": 2.43, "Y–Ni": 2.67, "Y–In": 3.36}, "neighbours": {"Y1": "3 Ni (1 at 2.67, 1 at 2.77 and 1 at 3.41 Å, the nearest two 81° apart), 1 In at 3.41 Å and 9 Y at 3.48 to 3.68 Å", "Y2": "3 Ni (1 at 2.70 and 2 at 2.83 Å), 1 In at 3.36 Å and 10 Y at 3.48 to 3.66 Å", "Y3": "4 Ni (2 at 2.86 and 2 at 3.31 Å, the nearest two 50° apart), 9 Y at 3.48 to 3.66 Å and 1 In at 3.60 Å", "Ni1": "8 Y (4 at 2.77 and 4 at 3.31 Å)", "Ni2 and Ni3": "1 Ni at 2.43 to 2.58 Å and 8 Y (6 at 2.67 to 2.86 and 2 at 3.31 to 3.41 Å)", "In": "12 Y (4 at 3.36, 4 at 3.41 and 4 at 3.60 Å) [icosahedron]"}, "lowest_mixture_of_other_formulas": [{"formula": "Y12Ni6In", "space_group": "Im-3", "share_of_atoms": 0.869, "formation_energy_eV_per_atom": -0.345, "structure_is_from": "the Materials Project"}, {"formula": "Y", "share_of_atoms": 0.091}, {"formula": "Y8NiIn3", "space_group": "P6_3mc", "share_of_atoms": 0.039, "formation_energy_eV_per_atom": -0.46, "structure_is_by_analogy": true}], "energy_above_that_mixture_meV_per_atom": -3}, "structure": {"cell": {"a": 9.41, "b": 9.636, "c": 9.882}, "sites": [["Y", "8l", 0, 0.1909, 0.2093], ["Y", "8m", 0.3057, 0, 0.3239], ["Y", "8n", 0.2976, 0.1827, 0], ["Ni", "2a", 0, 0, 0], ["Ni", "4g", 0, 0.3663, 0], ["Ni", "4j", 0.5, 0, 0.1229], ["In", "2c", 0.5, 0.5, 0]], "relaxed_in": "r²SCAN", "before_relaxation": {"source": "a calculated one from the Alexandria database", "space_group": "Immm", "cell": {"a": 9.429, "b": 9.612, "c": 9.941}, "sites": [["Y", "8l", 0, 0.1907, 0.2129], ["Y", "8m", 0.3046, 0, 0.3225], ["Y", "8n", 0.2944, 0.1829, 0], ["Ni", "2a", 0, 0, 0], ["Ni", "4g", 0, 0.3657, 0], ["Ni", "4j", 0.5, 0, 0.1225], ["In", "2c", 0.5, 0.5, 0]]}}, "notes_on_the_results": {"notes": ["The relaxed crystal is itself among the listed phases, one from Alexandria.", "No lower state came from starting with parallel or opposed spins."]}, "run_times": {"relaxation_and_ground_state": ["The learned potential PET-OMat, first guess at the structure, which DFT may not use (18 atoms): 10 s on 4 vCPUs (Intel Xeon).", "r²SCAN single point, 2 runs (18 atoms): 19 s (72 k-points, light settings) and 42 s (3×3×3 k-mesh, spin-polarised) on 4 vCPUs (AMD EPYC).", "r²SCAN single point, 12 runs (18 atoms): from 12 s to 51 s (both of those: 72 k-points, spin-polarised, light settings) on 16 vCPUs (AMD EPYC), summing to 4.3 min.", "r²SCAN relaxation (18 atoms, 96 k-points, 6 steps): 24 s on 16 vCPUs (AMD EPYC).", "r²SCAN single point with band energies (18 atoms, 96 k-points, bands at 107 k-points): 25 s on 16 vCPUs (AMD EPYC).", "Together these used 86 vCPU-minutes."]}}